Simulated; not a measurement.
{"formula": "AlBO3", "space_group": "R-3c", "property": "shifts of the vibrations at Γ with pressure", "method": {"name": "harmonic modes at Γ, from force constants by perturbation theory in r²SCAN, in cells with 2% less and more volume, with the shape and atoms relaxed", "program": "The DFT code, with our own scripts for the modes and their slopes", "known_error": "In our tests on 14 insulators without moments, half of 62 measured slopes, all under 10 cm⁻¹ per GPa, were met within 0.4, and nine in ten within 1.1."}, "notes": ["A Grüneisen parameter is −d ln ν/d ln V, and a slope is that times the frequency over the bulk modulus, both at zero pressure and 0 K.", "Polar modes are taken at their transverse frequencies.", "In our tests, two codes' Grüneisen parameters differed by up to 0.15 for lines above 170 cm⁻¹, and mostly by up to 0.4 for those from 90 to 150, and none under 90 was compared.", "The remaining notes are on the crystal's structure and ground state.", "The gap in r²SCAN is typically 20 to 30% too narrow, by our tests."], "structure": {"cell": {"a": 4.465, "c": 13.753}, "sites": [["Al", "6b", 0, 0, 0], ["B", "6a", 0, 0, 0.25], ["O", "18e", 0.3085, 0, 0.25]], "relaxed_in": "r²SCAN", "starting_structure": "a measured one from the Crystallography Open Database"}, "values": {"highest_mode_slope_cm-1_per_GPa": 3.8, "highest_mode_gruneisen_parameter": 0.66, "least_gruneisen_parameter_of_modes_from_50_cm-1": -0.08, "modes": [{"frequency_cm-1": 322, "symmetry": "Eg", "allowed_in": "Raman", "gruneisen_parameter": 1.45, "slope_cm-1_per_GPa": 2.1, "kinetic_energy_and_motion": "O 85%, B 15%; shifts BO₃ groups"}, {"frequency_cm-1": 341, "symmetry": "Eu", "allowed_in": "infrared", "gruneisen_parameter": 0.21, "slope_cm-1_per_GPa": 0.3, "kinetic_energy_and_motion": "O 86%; turns BO₃ groups"}, {"frequency_cm-1": 367, "symmetry": "A2u", "allowed_in": "infrared", "gruneisen_parameter": 1.33, "slope_cm-1_per_GPa": 2.2, "kinetic_energy_and_motion": "Al 56%, O 41%"}, {"frequency_cm-1": 404, "symmetry": "Eu", "allowed_in": "infrared", "gruneisen_parameter": 2.01, "slope_cm-1_per_GPa": 3.7, "kinetic_energy_and_motion": "Al 88%; stretches Al–O"}, {"frequency_cm-1": 447, "symmetry": "Eg", "allowed_in": "Raman", "gruneisen_parameter": 1.77, "slope_cm-1_per_GPa": 3.6, "kinetic_energy_and_motion": "O 99%; turns BO₃ groups"}, {"frequency_cm-1": 450, "symmetry": "A2g", "allowed_in": "neither Raman nor infrared", "gruneisen_parameter": 1.04, "slope_cm-1_per_GPa": 2.1, "kinetic_energy_and_motion": "O 64%, B 36%; shifts BO₃ groups"}, {"frequency_cm-1": 474, "symmetry": "Eu", "allowed_in": "infrared", "gruneisen_parameter": 2.17, "slope_cm-1_per_GPa": 4.7, "kinetic_energy_and_motion": "Al 65%, O 31%; stretches Al–O"}, {"frequency_cm-1": 503, "symmetry": "A2u", "allowed_in": "infrared", "gruneisen_parameter": 1.96, "slope_cm-1_per_GPa": 4.5, "kinetic_energy_and_motion": "O 73%; turns BO₃ groups"}, {"frequency_cm-1": 503, "symmetry": "A1u", "allowed_in": "neither Raman nor infrared", "gruneisen_parameter": 1.21, "slope_cm-1_per_GPa": 2.8, "kinetic_energy_and_motion": "Al 99%; stretches Al–O"}, {"frequency_cm-1": 542, "symmetry": "A2g", "allowed_in": "neither Raman nor infrared", "gruneisen_parameter": 1.31, "slope_cm-1_per_GPa": 3.2, "kinetic_energy_and_motion": "O 83%, B 17%; turns BO₃ groups"}, {"frequency_cm-1": 693, "symmetry": "Eg", "allowed_in": "Raman", "gruneisen_parameter": 0.66, "slope_cm-1_per_GPa": 2.1, "kinetic_energy_and_motion": "O 92%; bends BO₃ groups"}, {"frequency_cm-1": 702, "symmetry": "A2u", "allowed_in": "infrared", "gruneisen_parameter": -0.08, "slope_cm-1_per_GPa": -0.2, "kinetic_energy_and_motion": "B 70%, O 29%; bends BO₃ groups"}, {"frequency_cm-1": 724, "symmetry": "Eu", "allowed_in": "infrared", "gruneisen_parameter": 0.89, "slope_cm-1_per_GPa": 2.9, "kinetic_energy_and_motion": "O 90%; bends BO₃ groups"}, {"frequency_cm-1": 765, "symmetry": "A2g", "allowed_in": "neither Raman nor infrared", "gruneisen_parameter": 0.2, "slope_cm-1_per_GPa": 0.7, "kinetic_energy_and_motion": "O 53%, B 47%; bends BO₃ groups"}, {"frequency_cm-1": 936, "symmetry": "A1g", "allowed_in": "Raman", "gruneisen_parameter": 0.55, "slope_cm-1_per_GPa": 2.3, "kinetic_energy_and_motion": "O 100%; stretches B–O symmetrically"}, {"frequency_cm-1": 961, "symmetry": "A1u", "allowed_in": "neither Raman nor infrared", "gruneisen_parameter": 0.62, "slope_cm-1_per_GPa": 2.7, "kinetic_energy_and_motion": "O 99%; stretches B–O symmetrically"}, {"frequency_cm-1": 1259, "symmetry": "Eu", "allowed_in": "infrared", "gruneisen_parameter": 0.64, "slope_cm-1_per_GPa": 3.6, "kinetic_energy_and_motion": "B 73%, O 26%; stretches B–O antisymmetrically"}, {"frequency_cm-1": 1266, "symmetry": "Eg", "allowed_in": "Raman", "gruneisen_parameter": 0.66, "slope_cm-1_per_GPa": 3.8, "kinetic_energy_and_motion": "B 76%, O 24%; stretches B–O antisymmetrically"}], "bulk_modulus_GPa": 221, "percent_change_of_axes_for_1_percent_of_volume": {"a": 0.26, "c": 0.48}}, "measured": ["Measured: bulk modulus 207.2 GPa (synchrotron powder XRD in a diamond anvil cell at room temperature)."], "ground_state": {"method": "r²SCAN", "program": "dft", "energy_above_hull_meV_per_atom": 2, "magnetic_order": "none"}, "notes_on_the_results": {"notes": ["A separate calculation of its harmonic spectrum, by frozen waves, found no imaginary mode at its own wavevectors."]}, "run_times": {"this_property": ["r²SCAN relaxation in a fixed cell, 3 runs (10 atoms, 675 k-points): from 8 s (2 steps) to 19 s (3 steps) on 4 vCPUs (Intel Xeon), summing to 37 s.", "r²SCAN relaxation in a fixed cell, 2 runs (10 atoms, 675 k-points): 4 s (1 step) and 9 s (3 steps) on 16 vCPUs (AMD EPYC).", "r²SCAN DFPT Γ-point phonons with their ground state, 2 runs (10 atoms, 100 k-points): 17 s each on 4 vCPUs (AMD EPYC).", "r²SCAN DFPT Γ-point phonons with their ground state (10 atoms, 100 k-points): 9 s on 16 vCPUs (AMD EPYC).", "Together these used 11 vCPU-minutes."]}}